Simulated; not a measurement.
{"formula": "Ca2Zn3GaGe4", "space_group": "P-4m2", "property": "Bader charges", "method": {"name": "r²SCAN, with Bader's analysis of the density", "program": "our DFT code", "known_error": "In our tests on over 100 crystals, our DFT code's and VASP's mean charges of an element differed by 0.01 e in the median, and by about 0.3 e at most, in perchlorates, where our DFT code's match a calculation with all the electrons."}, "notes": ["Sites are numbered by element in the order of the structure's list, and are given only where an element's atoms differ by 0.05 e or more.", "A Bader charge is not an oxidation state: in a salt it's usually smaller, and in an alloy it also counts how the atoms share the space.", "Our own script averages the atoms' charges, and gives any maximum of the density on a bond between two like atoms of a non-metal or metalloid to those atoms.", "Electrons between the atoms, as in an electride, count as an atom's unless the density has a maximum there."], "values": {"mean_charges_e": {"Ca": 1.43, "Zn": 0.04, "Ga": 0.11, "Ge": -0.77}, "charges_of_unlike_sites_e": {"Zn1": 0.13, "Zn2": -0.01, "Ge1": -0.61, "Ge2": -0.61, "Ge3": -0.94}, "mean_basin_volumes_Å3": {"Ca": 14.8, "Zn": 16.7, "Ga": 18.7, "Ge": 24.5}}, "structure": {"cell": {"a": 4.349, "c": 10.374}, "sites": [["Ca", "2g", 0, 0.5, 0.2569], ["Zn", "1a", 0, 0, 0], ["Zn", "2g", 0, 0.5, 0.6311], ["Ga", "1b", 0.5, 0.5, 0], ["Ge", "1c", 0.5, 0.5, 0.5], ["Ge", "1d", 0, 0, 0.5], ["Ge", "2g", 0, 0.5, 0.8645]], "relaxed_in": "r²SCAN", "starting_structure": "a calculated one from the Alexandria database"}, "ground_state": {"method": "r²SCAN", "program": "our DFT code", "energy_above_hull_meV_per_atom": 59, "magnetic_order": "none"}, "run_times": {"this_property": ["Our DFT code, r²SCAN single point with Bader charges (10 atoms, 432 k-points): 38 s on 4 vCPUs (AMD EPYC)."]}}